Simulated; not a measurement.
{"formula": "Sc5Mg2Ir2In", "space_group": "P4/mbm", "property": "electric field gradients and quadrupole couplings", "method": {"name": "r²SCAN", "program": "dft", "known_error": "These runs use's own PAW data, which differ from the ground state's."}, "notes": ["The gradients are for atoms at rest. Vzz is the tensor's principal value of largest size. A coupling is the size of eQVzz/h, for the isotope's tabulated quadrupole moment Q (Stone, IAEA, INDC(NDS)-0833, 2021). A site's number counts its element's sites in the structure's order.", "Spin–orbit coupling is left out, which can move the gradients at and beside Ir and In. In our tests it moved some heavy elements' by next to nothing, and Bi's in Bi₂Se₃ by over half."], "caution": "Some of these results are doubtful; see the notes after them.", "structure": {"cell": {"a": 11.346, "c": 3.447}, "sites": [["Sc", "2c", 0, 0.5, 0.5], ["Sc", "8j", 0.0725, 0.21, 0.5], ["Mg", "4g", 0.1763, 0.6763, 0], ["Ir", "4g", 0.3719, 0.8719, 0], ["In", "2a", 0, 0, 0]], "relaxed_in": "r²SCAN", "starting_structure": "a calculated one from the Alexandria database"}, "values": {"sites": {"Sc1": {"Vzz_1e21_V_per_m2": 5.56, "asymmetry": 0.13, "isotope": "45Sc", "quadrupole_coupling_size_MHz": 29.6, "highest_NQR_line_MHz": 6.33}, "Sc2": {"Vzz_1e21_V_per_m2": 4.12, "asymmetry": 0.28, "isotope": "45Sc", "quadrupole_coupling_size_MHz": 21.9, "highest_NQR_line_MHz": 4.66}, "Mg": {"Vzz_1e21_V_per_m2": 0.72, "asymmetry": 0.79, "isotope": "25Mg", "quadrupole_coupling_size_MHz": 3.48, "highest_NQR_line_MHz": 0.954}, "Ir": {"Vzz_1e21_V_per_m2": 20.5, "asymmetry": 0.67, "Vzz_axis": "along c", "isotope": "191Ir", "quadrupole_coupling_size_MHz": 404, "highest_NQR_line_MHz": 217}, "In": {"Vzz_1e21_V_per_m2": 7.44, "asymmetry": 0.0, "isotope": "115In", "quadrupole_coupling_size_MHz": 139, "highest_NQR_line_MHz": 23.1}}}, "ground_state": {"method": "r²SCAN", "program": "dft", "energy_above_hull_meV_per_atom": 90, "magnetic_order": "none"}, "notes_on_the_results": {"notes": ["By Löwdin's projections in the DFT code, Ir's d orbitals hold 8.23 electrons, and dxy + dx²−y² − (dxz + dyz)/2 − dz² is +0.06, with z along the axis of Vzz. These counts move charge from anions to cations, so they compare only between sites with like neighbours, and to about 0.03 electron. A positive imbalance makes Vzz more positive, but uneven p orbitals, which aren't counted, often outweigh it.", "The gradient at Ir is less sure than the known error says.", "At Sc1, Sc2, Mg and In, a coarser mesh of k-points may change the gradient by up to a quarter, or by 0.04 × 10²¹ V/m² where it is small."]}, "run_times": {"this_property": ["r²SCAN single point with electric field gradients (20 atoms, 450 k-points): 3.7 min on 4 vCPUs (Intel Xeon).", "r²SCAN single point with electric field gradients on a coarser k-mesh as a check (20 atoms, 180 k-points): 37 s on 4 vCPUs (Intel Xeon).", "r²SCAN single point (20 atoms, 224 k-points): 38 s on 16 vCPUs (Intel Xeon).", "Together these used 27 vCPU-minutes."]}}